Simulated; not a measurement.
{"formula": "GdMn12", "space_group": "Imm2", "property": "optical response and colour of a metal", "method": {"name": "r²SCAN", "program": "dft", "known_error": "In our tests on 21 metals, its reflectance near 633 nm missed the measured one by 4 percentage points in the median, but by 19 to 28 in copper, TiN and AuAl₂, and in an earlier test by 38 in VN."}, "notes": ["The spectrum is that of independent particles, without local fields or spin–orbit coupling. The free electrons' damping isn't calculated, but taken as 0.1 eV. The transitions between bands are smeared by 0.1 eV, and their lifetimes, which would smooth peaks and dips, are left out.", "A reflectance is a flat surface's at normal incidence, and the colour is that of its mirror reflection in daylight. They and ε are means over polarisations. The film is free-standing and has that mean ε, and the sunlight is AM1.5G. The sphere is far smaller than the wavelength, and a value for a range is a mean over photon energy.", "These are the figures of the magnetic order that is given, and can change much with that order. The plasma energy and colour can be far off if the moments are false. r²SCAN misplaces the f levels of Gd, so the transitions from or to them are unreliable.", "The lowest plasmon is taken as the first energy at which ε₁ rises through zero with an ε₂ under 2, or under 5 if that zero is sharp. The strongest peak of energy loss can lie far higher. Over 8 eV ε₁ often grazes zero, so the plasmon can be many eV wide, and another zero could have counted. Its energy hasn't been tested against measurement.", "The remaining notes are on the crystal's structure and ground state.", "A non-collinear magnetic order, of which none was calculated, may be lower.", "r²SCAN can give a metal moments that are too large, or that the real one lacks, and can choose the wrong order.", "r²SCAN's large moments on Mn made several metals' volumes over 5% too large in our tests."], "caution": "The crystal's structure or ground state is in some doubt; see the notes after the results.", "structure": {"cell": {"a": 9.089, "b": 9.099, "c": 5.05}, "sites": [["Gd", "2a", 0, 0, 0], ["Mn", "4c", 0.2263, 0, 0.4693], ["Mn", "4c", 0.3523, 0, 0.9584], ["Mn", "4d", 0, 0.2267, 0.5248], ["Mn", "4d", 0, 0.3523, 0.0325], ["Mn", "8e", 0.2468, 0.2551, 0.7439]], "relaxed_in": "r²SCAN", "starting_structure": "a measured one from the Crystallography Open Database"}, "values": {"unscreened_plasma_energy_of_free_electrons_eV": 1.2, "least_unscreened_plasma_energy_over_polarisations_eV": 0.8, "polarisation_of_plasmon_and_onset": "along c", "lowest_plasmon_eV": 13.14, "interband_onset_eV": null, "reflectance_percent": {"450 nm": 46, "550 nm": 46, "633 nm": 49, "650 nm": 50}, "permittivity_at_633_nm": {"ε1": 2.2, "ε2": 17}, "interband_ε2": {"0.5 eV": 33, "0.75 eV": 42, "1 eV": 34, "1.25 eV": 32, "1.5 eV": 26, "2 eV": 17, "3 eV": 15, "5 eV": 8.4}, "colour_CIELAB": {"L*": 74, "a*": 2, "b*": 0, "C*": 2}, "sunlight_absorbed_by_an_opaque_piece_percent": 47, "daylight_through_a_10_nm_film_percent": 28, "width_of_hyperbolic_range_eV": 0.0, "absorption_of_a_small_sphere_in_water_um2_per_um3": {"400 to 700 nm": 14, "700 to 1350 nm": 4.7}, "mean_interband_ε2_from_800_to_2500_nm": 34}, "ground_state": {"method": "r²SCAN", "program": "dft", "energy_above_hull_meV_per_atom": 19, "magnetic_order": "antiferromagnetic"}, "notes_on_the_results": {"notes": ["The free electrons' plasma energy is 1.20 eV (0.8 along a, 1.1 along b and 1.6 along c). The plasmon is given for light polarised along c, where the crystal conducts best. That polarisation's ε₁ first rises through zero at 0.15 eV, but with an ε₂ of 119 that is too damped to count as a plasmon. The lowest zero that is sharp, or has little loss, is the plasmon at 13.14 eV. By axis, the lowest plasmons are: 6.82 eV along a, none under 8 eV along b and none under 8 eV (a zero at 0.15 eV is too damped) along c.", "Up to 8 eV, the mean ε₂ of the transitions between bands has a local peak of 5.0 at 7.2 eV. For light polarised along c, the ε₂ of the transitions between bands is already over 1 at 0.3 eV, the lowest energy that is looked at, so no onset is given. A clear window, in which it stays under 1 just above the plasmon, is looked for only where the plasmon lies under 5 eV.", "The absorption of a small sphere of it in water has no strong, clear peak between 0.5 and 5 eV, but rises to 62 μm² per μm³ by 5 eV. The sphere's plasmon needs ε₁ near −3.5 and a small ε₂.", "From 6.83 eV to 7.15 eV, ε₁ is negative for one polarisation and positive for another. But to count as hyperbolic it has to be larger in size than ε₂ in both, and no such range is 0.05 eV wide. Within that stretch it comes nearest at 7.00 eV, where ε is 0.70 + 4.7i along a, −0.15 + 5.0i along b and −1.8 + 4.0i along c.", "The remaining notes are on the crystal's structure and ground state.", "Its volume ends 17% larger than in the measured structure from which it began, which is beyond the usual error.", "The crystal's structure is within 0.1 Å of space group I-4m2.", "The crystal's relaxation began in space group I4/mmm with 13 atoms in the primitive cell, and didn't keep that symmetry."]}, "run_times": {"this_property": ["r²SCAN single point with independent-particle optics (26 atoms, 224 k-points, 112-point k-mesh for the optics, 469 bands, k·p interpolation between the k-points, spin-polarised): 7.7 min on 16 vCPUs (AMD EPYC)."]}}